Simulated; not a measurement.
{"formula": "K2Pt(NO2)3Cl3", "space_group": "P2_1/m", "property": "dielectric response", "method": {"name": "r²SCAN perturbation theory, at 0 K", "program": "dft"}, "notes": ["The indices and the reflectance, at normal incidence, hold well below the gap and above the vibrations, and the polarisability is by Clausius and Mossotti's relation. A single permittivity is a mean over directions, and the single index and the reflectance follow from the mean electronic permittivity. The principal indices are listed lowest first, and the birefringence is their spread.", "Tensors have x along a and y in the plane of a and b, and a Born tensor is that of the atom at its site's listed position, with a row for each direction of the field. An element's sites are numbered in the structure's order.", "The listed frequencies are harmonic, at Γ and transverse, with each degenerate set given once. Stability away from Γ wasn't calculated.", "The values leave out spin–orbit coupling.", "The remaining notes are on the crystal's structure and ground state.", "In our tests on compounds of Rh, Ir, Pd, Pt or Au with oxygen or a halogen, the gap in r²SCAN was typically 30 to 50% narrower than HSE06's, which may itself be too wide."], "caution": "Some of these results are doubtful; see the notes after them.", "values": {"static_permittivity": null, "electronic_permittivity": 2.98, "ionic_permittivity": null, "refractive_index": 1.73, "principal_refractive_indices": [1.695, 1.708, 1.775], "birefringence": 0.079, "reflectance_below_the_gap": 0.071, "electronic_polarisability_Å3_per_formula_unit": 25.5, "static_permittivity_tensor": null, "electronic_permittivity_tensor": [[2.92, 0, -0.1], [0, 2.92, 0], [-0.1, 0, 3.1]], "born_charges_e": [{"site": "K1", "mean": 1.41, "tensor": [[1.53, 0, -0.01], [0, 1.35, 0], [-0.17, 0, 1.35]]}, {"site": "K2", "mean": 1.27, "tensor": [[1.07, 0, -0.13], [0, 1.32, 0], [-0.03, 0, 1.41]]}, {"site": "Pt", "mean": 1.15, "tensor": [[1.08, 0, 0.08], [0, 1.27, 0], [0.09, 0, 1.1]]}, {"site": "N1", "mean": 1.8, "tensor": [[2.26, 0, 0.19], [0, 0.42, 0], [0.28, 0, 2.72]]}, {"site": "N2", "mean": 1.82, "tensor": [[1.5, 0.92, -0.69], [1.02, 1.99, 0.25], [-0.62, 0.33, 1.96]]}, {"site": "Cl1", "mean": -0.87, "tensor": [[-0.64, 0, -0.35], [0, -0.32, 0], [-0.52, 0, -1.65]]}, {"site": "Cl2", "mean": -0.81, "tensor": [[-0.85, -0.65, 0.21], [-0.59, -1.08, 0.17], [0.28, 0.24, -0.48]]}, {"site": "O1", "mean": -1.12, "tensor": [[-0.88, 0, 0.18], [0, -0.37, 0], [0.27, 0, -2.13]]}, {"site": "O2", "mean": -1.09, "tensor": [[-1.71, 0, -0.51], [0, -0.35, 0], [-0.7, 0, -1.2]]}, {"site": "O3", "mean": -1.14, "tensor": [[-1.14, -0.45, 0.73], [-0.57, -0.9, 0.23], [0.67, 0.18, -1.38]]}, {"site": "O4", "mean": -1.15, "tensor": [[-0.86, 0.63, 0.03], [0.62, -1.67, 0.44], [0.06, 0.4, -0.9]]}], "infrared_active_frequencies_cm-1": [17, 34, 61, 74, 87, 100, 101, 102, 121, 124, 130, 135, 147, 154, 155, 167, 168, 169, 176, 179, 197, 270, 279, 285, 290, 290, 315, 336, 344, 383, 591, 619, 626, 836, 841, 863, 1339, 1342, 1389, 1514, 1529, 1569], "permittivity_that_each_adds": null, "other_optical_frequencies_cm-1": [11, 33, 45, 61, 65, 65, 73, 84, 98, 104, 106, 111, 116, 121, 123, 151, 155, 158, 166, 167, 175, 176, 180, 193, 268, 280, 283, 292, 295, 317, 336, 345, 383, 589, 623, 626, 828, 842, 866, 1330, 1341, 1398, 1520, 1545, 1571], "highest_polar_longitudinal_frequency_cm-1": 1595}, "measured": ["Measured on K2Pt(NO2)3Cl3 (phase not stated): refractive index 1.88 (single crystal, greatest principal value, isomer with all NO2 trans to Cl).", "Measured on K2Pt(NO2)3Cl3 (phase not stated): refractive index 1.761 (single crystal, middle principal value, isomer with one NO2-Cl trans pair).", "Measured on K2Pt(NO2)3Cl3 (phase not stated): refractive index 1.72 (single crystal, least principal value, isomer with one NO2-Cl trans pair)."], "structure": {"cell": {"a": 6.545, "b": 7.608, "c": 10.96, "beta": 100.12}, "sites": [["K", "2e", 0.1193, 0.25, 0.1151], ["K", "2e", 0.7048, 0.25, 0.463], ["Pt", "2e", 0.393, 0.25, 0.755], ["N", "2e", 0.5726, 0.25, 0.9316], ["N", "4f", 0.1995, 0.0559, 0.8005], ["Cl", "2e", 0.2058, 0.25, 0.5477], ["Cl", "4f", 0.3867, 0.5273, 0.3027], ["O", "2e", 0.4917, 0.25, 0.0237], ["O", "2e", 0.7589, 0.25, 0.9348], ["O", "4f", 0.1411, 0.0628, 0.9], ["O", "4f", 0.1477, 0.5611, 0.7255]], "relaxed_in": "r²SCAN", "starting_structure": "a calculated one from the Materials Project"}, "ground_state": {"method": "r²SCAN", "program": "dft", "energy_above_hull_meV_per_atom": 5, "magnetic_order": "none"}, "notes_on_the_results": {"notes": ["The static permittivity is too unsure to count as a result. A polar vibration, at 17 cm⁻¹, is too near zero to tell whether the crystal would distort, since for such a vibration a real frequency under 30 cm⁻¹ can't be told from an imaginary one. As calculated, the static permittivity would be 8.09 along b, and from 4.76 to 5.36 in the plane of a and c, with a mean of 6.07. The polar vibrations' mean frequency, weighted by what each adds and taken over inverse squares, is only roughly 43 cm⁻¹.", "The lowest optical vibration's kinetic energy is 43% Cl, 31% O and 11% K, and the highest one's 65% N and 35% O.", "The structure's symmetry forbids piezoelectricity."], "on_the_method": {"known_error": "In our tests against measurements, in r²SCAN, electronic permittivities under 5, in transition metals' compounds, were typically 10% off (4 crystals)."}}, "run_times": {"this_property": ["r²SCAN DFPT Γ-point phonons, permittivity and Born charges with their ground state (30 atoms, 24 k-points, further k-points of its own for the field's response): 2.1 min on 16 vCPUs (Intel Xeon)."]}}